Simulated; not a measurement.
{"formula": "Pb2LaSbO6", "space_group": "R-3", "property": "relaxed structure and formation energy", "method": {"name": "r²SCAN", "program": "dft", "known_error": "On oxides and halides in our tests, it missed measured formation enthalpies by 0.07 eV per atom and volumes by 1% on average. Its competing phases and elements may have used any of our builds. Put on one zero, their energies agreed within 0.13 meV per atom in nine of ten, but about one magnetic run in fifty ended in another state."}, "notes": ["A learned potential took the relaxation's first steps, and DFT finished it. No distortion of lower symmetry was looked for, except any that an order of spins or orbitals brings, so the crystal may be unstable against one.", "The values with spin–orbit coupling rest on a further run, with no atom moved. All the others leave it out. In our tests on four compounds of Pb, formation energies lay 0.12 eV per atom below measured enthalpies on average without the coupling, and 0.03 below with it.", "The hull is built from a list of measured and predicted phases of these elements, in the same method. Most of those were relaxed by a learned potential and then loosely by DFT, which in a few left the potential's cell as it was.", "Without spin–orbit coupling, which lowers free atoms of Tl, Pb, Bi and Po, the cohesive energy is too high.", "The formation energy is relative to fcc Pb, double hcp La, rhombohedral Sb and O₂ molecules.", "The gap in r²SCAN is typically 20 to 30% too narrow, by our tests.", "With spin–orbit coupling a gap in r²SCAN is usually too narrow, so it needn't be nearer the real one than the gap without."], "caution": "Some of these results are doubtful; see the notes after them.", "values": {"formation_energy_eV_per_atom": -2.005, "energy_above_hull_meV_per_atom": 42, "cohesive_energy_eV_per_atom": 4.92, "band_gap_eV": 3.34, "gap_is_direct": true, "least_direct_gap_eV": 3.34, "density_g_per_cm3": 8.19, "volume_Å3_per_atom": 15.64, "magnetic_order": "none", "formation_energy_with_spin_orbit_eV_per_atom": -1.941, "band_gap_with_spin_orbit_eV": 3.11, "least_direct_gap_with_spin_orbit_eV": 3.11, "dimensions_of_bonding": 3, "is_polar": false, "nearest_neighbours_Å": {"Sb–O": 2.0, "La–O": 2.41, "Pb–O": 2.52}, "neighbours": {"Pb": "6 O (3 at 2.52 and 3 at 2.66 Å)", "La": "6 O at 2.41 Å [LaO₆ octahedron, angles 80 to 100°]", "Sb": "6 O at 2.00 Å [SbO₆ octahedron, angles 86 to 94°]", "O": "1 Sb at 2.00 Å, 1 La at 2.41 Å and 2 Pb at 2.52 and 2.66 Å"}, "shortest_distances_of_other_pairs_Å": {"Pb–Sb": 3.19, "Pb–La": 3.69, "Pb–Pb": 3.97}, "lowest_mixture_of_other_formulas": [{"formula": "LaSbO4", "space_group": "P2_1/c", "share_of_atoms": 0.6, "formation_energy_eV_per_atom": -2.58, "structure_is_from": "the Materials Project"}, {"formula": "PbO", "space_group": "P4/nmm", "share_of_atoms": 0.4, "formation_energy_eV_per_atom": -1.248, "structure_is_from": "the Materials Project"}], "energy_above_that_mixture_meV_per_atom": 42}, "structure": {"cell": {"a": 6.214, "c": 14.032}, "sites": [["Pb", "6c", 0, 0, 0.2729], ["La", "3a", 0, 0, 0], ["Sb", "3b", 0, 0, 0.5], ["O", "18f", 0.0534, 0.4499, 0.254]], "relaxed_in": "r²SCAN", "before_relaxation": {"source": "a calculated one, made by putting other elements into a structure from the Materials Project or the Crystallography Open Database and relaxing it with the learned potential PET-OMat", "space_group": "R-3", "cell": {"a": 6.228, "c": 14.308}, "sites": [["Pb", "6c", 0, 0, 0.2726], ["La", "3a", 0, 0, 0], ["Sb", "3b", 0, 0, 0.5], ["O", "18f", 0.0481, 0.4464, 0.2525]]}}, "notes_on_the_results": {"notes": ["Through its 6 O, Pb shares a face with 1 Sb, edges with 3 Pb and 3 La, and corners with 3 Sb. Through its 6 O, La shares edges with 6 Pb, and corners with 6 Sb. Through its 6 O, Sb shares faces with 2 Pb, and corners with 6 Pb and 6 La.", "Another structure of this formula, one built by analogy with a form of Pb₂TmSbO₆, in space group C2/c, lies 8 meV per atom below the crystal. That structure has a formation energy of −2.013 eV per atom and 15.5 Å³ per atom, and is listed with 20 atoms in its primitive cell. On its own mesh of k-points, that structure's gap is 3.3 eV in r²SCAN.", "No moments survive from a start with parallel spins.", "The band gap is direct, at the zone-boundary point k = (0, 0.5, 1). Here k is in the reciprocal axes of the conventional cell."]}, "run_times": {"relaxation_and_ground_state": ["The learned potential PET-MAD, first guess at the structure, which DFT may not use (10 atoms): 12 s on 4 vCPUs (AMD EPYC).", "r²SCAN single point, 3 runs (10 atoms): from 4 s (50 k-points) to 10 s (4×4×4 k-mesh, spin-polarised) on 4 vCPUs, summing to 19 s.", "r²SCAN relaxation (10 atoms, 4×4×4 k-mesh, 5 steps): 6 s on 4 vCPUs (AMD EPYC 9R45).", "r²SCAN single point with band energies, 3 runs (10 atoms, 4×4×4 k-mesh): from 8 s (bands at 56 k-points) to 14 s (bands at 30 k-points) on 4 vCPUs, summing to 33 s.", "r²SCAN+SOC single point with band energies (10 atoms, 50 k-points, bands at 9 k-points): 15 s on 4 vCPUs (Intel Xeon Platinum 8488C).", "r²SCAN+SOC single point with band energies (10 atoms, 50 k-points, with a search for the band edges over many further k-points): 3 s on one H100 GPU.", "Together these used 5.7 vCPU-minutes and 3 s of an H100."]}}